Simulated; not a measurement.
{"formula": "C7H4Cl4FGaO", "space_group": "P2_1/m", "property": "spin–orbit splittings at the band edges", "method": {"name": "r²SCAN with spin–orbit coupling", "program": "dft", "known_error": "In our tests on 11 semiconductors with no atom heavier than tellurium, r²SCAN's split-off energies were typically 5% under the measured ones (in Carrier and Wei, arXiv:cond-mat/0403409), while its gaps are usually too narrow, and its spin splittings have had only one test against measurement (Sakano et al., arXiv:1205.3005)."}, "notes": ["The bands, and so the gap, were made self-consistent with spin–orbit coupling, with no atom moved.", "The crystal has an inversion, which with time reversal keeps every level twofold, so no band's spins are split.", "Coordinates of k are in the reciprocal axes of the conventional cell.", "The remaining notes are on the crystal's structure and ground state.", "In a crystal of molecules, the gap in r²SCAN+rVV10 was typically 35 to 45% narrower than by G₀W₀ in our tests."], "values": {"r²SCAN_gap_without_the_coupling_eV": 3.0, "r²SCAN_gap_with_the_coupling_eV": 3.0, "valence_top_at": "near k = (0.33, 0, −0.5)", "conduction_bottom_at": "Γ", "valence_spin_splitting_meV": 0, "valence_spin_splitting_coefficient_α_eV_Å": 0, "conduction_spin_splitting_meV": 0, "conduction_spin_splitting_coefficient_α_eV_Å": 0}, "structure": {"cell": {"a": 8.857, "b": 6.897, "c": 9.212, "beta": 98.03}, "sites": [["Ga", "2e", 0.0321, 0.25, 0.3299], ["H", "2e", 0.1549, 0.25, 0.7782], ["H", "2e", 0.2622, 0.25, 0.043], ["H", "2e", 0.6112, 0.25, 0.6635], ["H", "2e", 0.7152, 0.25, 0.9278], ["C", "2e", 0.2769, 0.25, 0.8114], ["C", "2e", 0.3048, 0.25, 0.5533], ["C", "2e", 0.3354, 0.25, 0.9581], ["C", "2e", 0.3753, 0.25, 0.7038], ["C", "2e", 0.4929, 0.25, 0.9947], ["C", "2e", 0.5343, 0.25, 0.7451], ["C", "2e", 0.5936, 0.25, 0.8919], ["O", "2e", 0.1648, 0.25, 0.5184], ["Cl", "2e", 0.4206, 0.25, 0.4168], ["Cl", "2e", 0.814, 0.25, 0.4062], ["Cl", "4f", 0.0868, 0.5064, 0.2164], ["F", "2e", 0.5516, 0.25, 0.1362]], "relaxed_in": "r²SCAN+rVV10", "starting_structure": "a measured one from the Crystallography Open Database"}, "ground_state": {"method": "r²SCAN+rVV10", "program": "dft", "energy_above_hull_meV_per_atom": 194, "magnetic_order": "none"}, "notes_on_the_results": {"notes": ["Without the coupling, neither edge is a threefold level that lies clear of the other bands, so no split-off energy is given."]}, "run_times": {"this_property": ["r²SCAN single point (36 atoms, 16 k-points): 11 s on 4 vCPUs (AMD EPYC).", "r²SCAN single point (36 atoms, 72 k-points): 10 s on 16 vCPUs (AMD EPYC).", "r²SCAN single point with band energies, 2 runs (36 atoms, 16 k-points): 12 s (bands at 26 k-points) and 20 s (bands at 69 k-points) on 16 vCPUs (AMD EPYC).", "r²SCAN+SOC single point with band energies (36 atoms, 16 k-points, with a search for the band edges over many further k-points): 18 s on 16 vCPUs (AMD EPYC).", "Together these used 17 vCPU-minutes."]}}